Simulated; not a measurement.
{"formula": "SrCaSi2P4", "space_group": "I-4", "property": "effective masses", "method": {"name": "r²SCAN without spin–orbit coupling or phonons, as the bare bands' conductivity masses, averaged over each edge's carriers at 300 K", "program": "The DFT code and BoltzTraP2 26.3.1", "known_error": "In our tests against HSE06 with spin–orbit coupling, r²SCAN's mean masses were 8% off for the electrons of 12 semiconductors and 13% off for the holes of nine, which were mostly too light."}, "notes": ["A carrier's mass is the harmonic mean over directions.", "The distance to the next band is the least at one k-point, among the states within 0.1 eV of the edge.", "Coordinates of k are in the reciprocal axes of the conventional cell.", "The remaining notes are on the crystal's structure and ground state.", "The gap in r²SCAN is typically 20 to 30% too narrow, by our tests."], "values": {"electron_mass_mₑ": 0.74, "electron_masses_by_direction_mₑ": {"in the ab plane": 0.72, "along c": 0.79}, "electron_density_of_states_mass_mₑ": 2.4, "effective_density_of_conduction_states_at_300_K_per_cm3": 9.2e+19, "conduction_bottom_at": "near k = (0.67, 0, 0)", "distance_to_the_next_conduction_band_eV": 0.27, "hole_mass_mₑ": 0.48, "hole_masses_by_direction_mₑ": {"in the ab plane": 0.68, "along c": 0.3}, "hole_density_of_states_mass_mₑ": 0.5, "effective_density_of_valence_states_at_300_K_per_cm3": 8.8e+18, "valence_top_at": "Γ", "distance_to_the_next_valence_band_eV": 1.08}, "structure": {"cell": {"a": 6.72, "c": 7.911}, "sites": [["Sr", "2a", 0, 0, 0], ["Ca", "2c", 0, 0.5, 0.25], ["Si", "2b", 0, 0, 0.5], ["Si", "2d", 0, 0.5, 0.75], ["P", "8g", 0.1649, 0.2437, 0.6318]], "relaxed_in": "r²SCAN", "starting_structure": "a calculated one from the Open Quantum Materials Database"}, "ground_state": {"method": "r²SCAN", "program": "dft", "energy_above_hull_meV_per_atom": 32, "magnetic_order": "none"}, "run_times": {"this_property": ["r²SCAN single point with band energies, 2 runs (8 atoms, 4×4×4 k-mesh): 6 s (bands at 1 k-point) and 11 s (bands at 46 k-points) on 4 vCPUs (AMD EPYC).", "r²SCAN single point with band energies, 5 runs (8 atoms, 4×4×4 k-mesh): from 8 s (bands at 198 k-points) to 17 s (bands at 320 k-points) on 16 vCPUs (AMD EPYC), summing to 66 s.", "BoltzTraP2, band interpolation and Boltzmann transport (8 atoms, 3 bands, 759 irreducible k-points): 25 s on 4 vCPUs (Intel Xeon).", "Together these used 20 vCPU-minutes."]}}